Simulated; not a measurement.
{"formula": "Cu2Al2Te3S", "space_group": "C2", "property": "point defect", "of": {"defect": "Cu vacancy"}, "method": {"name": "DD-RSH-CAM supercell at one k-point, with the atoms held where r²SCAN+rVV10 left them after a search in PBEsol, and corrected for its size", "program": "VASP 6.6.1, with our DFT code for the band gap and the permittivities, and pydefect 0.10.1 for the correction", "known_error": "This sort of defect wasn't checked systematically, but donors' levels deeper than 0.1 eV were 0.4 eV from measured ones on average, and anion vacancies' 0.2 eV."}, "notes": ["Charges from +1 to −1 were calculated, in a supercell of 48 atoms whose images lie 10.9 Å apart. There, at one mean-value k-point, away from Γ, VASP relaxed six defect structures with PBEsol, and then, with r²SCAN+rVV10, the best at each charge that the defect held. A relaxation stops, often at its first step in the second functional, once it is predicted to gain under 4 meV more in the first or 8 meV in the second, and that gain is counted. One that runs out of steps may have up to 50 meV left. The size correction (after Kumagai and Oba) uses a static permittivity of 9.6 to 10.1 by axis.", "A shallow level's depth isn't the hybrid's own, since the model takes its mass and permittivity from the study in r²SCAN.", "The remaining notes are on the crystal's structure and ground state.", "r²SCAN+rVV10 puts Cu's and Ag's filled d levels too high, so such a compound's gap is typically 0.6 to 1.1 eV too narrow, and can close."], "caution": "Some of these results are doubtful; see the notes after them.", "values": {"host_band_gap_eV": 2.47, "stable_charges": [0, -1], "transition_levels": [{"charges": "0/-1", "above_valence_band_eV": 0.06, "below_conduction_band_eV": 2.41, "kind": "shallow acceptor"}]}, "structure": {"cell": {"a": 12.879, "b": 5.823, "c": 5.836, "beta": 116.21}, "sites": [["Cu", "4c", 0.1137, 0, 0.8369], ["Al", "4c", 0.1178, 0.4522, 0.387], ["Te", "2a", 0, 0.7277, 0], ["Te", "4c", 0.2496, 0.7212, 0.7611], ["S", "2b", 0, 0.229, 0.5]], "relaxed_in": "r²SCAN+rVV10", "starting_structure": "a calculated one from the Open Quantum Materials Database"}, "ground_state": {"method": "r²SCAN+rVV10", "program": "our DFT code", "energy_above_hull_meV_per_atom": 33, "magnetic_order": "none"}, "notes_on_the_results": {"notes": ["VASP then ran DD-RSH-CAM on two of the defect's structures and on the perfect cell, with the atoms held. Those are the states that were stable in r²SCAN or might become so, and the hybrid hasn't tested any other charge. The valence-band top is the perfect cell's highest level, moved by r²SCAN's step from its k-point to the true top, and the gap of 2.5 eV is DD-RSH-CAM's by our DFT code. These values leave out spin–orbit coupling, which narrows the ground state's gap by 0.07 eV. DD-RSH-CAM's share of exact exchange falls from 100% at short range to 12% at long range, which is the inverse of the crystal's electronic permittivity, and is half way between at 0.4 Å. In our tests DD-RSH-CAM gives Cu₂O its measured gap, but makes those of CuCl, CuBr and CuI 0.5 to 0.8 eV too wide.", "As the Fermi level rises through the gap, the defect's charge goes from 0 to −1. (0/−1) is shallow: no deeper state of its hole was found, and a hydrogen-like model with a calculated band mass of 0.42 free-electron masses binds it by roughly 0.059 eV. No positive state was found to be stable in the gap.", "Counting from the valence-band top, the study from r²SCAN+rVV10's energies, in HSE06's gap of 2.1 eV, has (0/−1) shallow, about 0.059 eV from the valence-band top by a hydrogen-like model.", "At a charge of −1, its nearest S (at first 2.29 Å away) moves about 0.05 Å outwards, and its 3 nearest Te (at first 2.56 to 2.61 Å away) move about 0.1 Å inwards.", "In DD-RSH-CAM some of the charge is in a band at a charge of 0, so that state is left out.", "These further numbers aren't settled. A state at a charge of 0 isn't counted, since some of the charge is in a band. If it is counted, then by DD-RSH-CAM's own states, at 0 and −1, (0/−1) lies 0.08 eV above the valence-band top. The energy of so spread a hole depends on the cell. At its one k-point, the perfect crystal's highest filled level lies 0.28 eV below the valence-band top, and the hole gains up to 0.22 eV by exchange with itself."]}, "run_times": {"this_property": ["Our DFT code, r²SCAN DFPT permittivity and Born charges with their ground state (8 atoms, 128 k-points, further k-points of its own for the field's response): 69 s on 16 vCPUs (AMD EPYC).", "Our DFT code, RPA@r²SCAN dielectric matrix at one q-point with its ground state (8 atoms, 4 k-points, 819 empty bands, 150 eV screening cutoff): 29 s on 16 vCPUs (Intel Xeon).", "Our DFT code, DD-RSH-CAM single point (8 atoms, 75 k-points): 2.6 min on 16 vCPUs (Intel Xeon).", "Our DFT code, DD-RSH-CAM's screened stand-in single point with band energies (8 atoms, 75 k-points, bands at 3 k-points): 2.0 min on 16 vCPUs (AMD EPYC).", "Our DFT code, r²SCAN single point, 2 runs (8 atoms): 8 s (48 k-points) and 55 s (200 k-points) on 4 vCPUs.", "Our DFT code, r²SCAN single point with band energies, 3 runs (8 atoms): from 7 s (48 k-points, bands at 20 k-points) to 31 s (48 k-points, bands at 106 k-points) on 4 vCPUs, summing to 51 s.", "Our DFT code, HSE06 single point with band energies (8 atoms, 75 k-points, bands at 3 k-points): 91 s on 16 vCPUs (AMD EPYC).", "Our DFT code, r²SCAN DFPT Γ-point phonons, permittivity and Born charges with their ground state (8 atoms, 128 k-points, further k-points of its own for the field's response): 1.9 min on 16 vCPUs (AMD EPYC).", "pydefect, finite-size charge corrections, 6 runs: 2 to 3 s each on 4 vCPUs, summing to 15 s.", "Its runs, timed or not, include those on the perfect crystal, and the semilocal search for the defect's structures."]}}